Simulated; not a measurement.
{"material": "ZnO with Mg on 50% of the cation sites, with the dopants in quasi-random arrangement 4, stress-free", "series": ["ZnO with 24 Mg on cation sites, in a cell of 48 formula units, stress-free: the dopants' arrangement changes", "ZnO with n Mg on cation sites, in a cell of 48 formula units, with the dopants in quasi-random arrangement 4, stress-free: the number n changes"], "method": "Plane-wave PAW DFT in our DFT code, with static nuclei, in a neutral periodic cell of 48 formula units, Zn24Mg24O48. Structures were searched with the learned potential PET-MAD, which also proposed the steps, and relaxed on r²SCAN+rVV10's forces at the k-point (¼, ¼, ¼). Values in r²SCAN, PBEsol and LDA are each relaxed again in that functional, on its own lattice, and HSE06's are single points on the r²SCAN+rVV10 structures. Energies, gaps and charges are taken on four k-points that include Γ, after a search for lower electronic states, which also tries spin in the main method, and in the others if the gap is narrow. A gap is between the last filled and the first empty level there, a defect's included. The smooth cutoff is centred at 570 eV, or 510 eV in HSE06. The cell's size and c/a are free, and it keeps its hexagonal or cubic shape. The cations are in one fixed quasi-random arrangement. VASP 6.6.1 repeated the r²SCAN+rVV10 points at (¼, ¼, ¼) and 600 eV. Coordinations are Hoppe's effective ones, with their weighted bond lengths. The layered structure is the wurtzite's own cell, relaxed with each column's mean buckling held at zero, so it needn't be a minimum. Rock salt and zinc blende have a quasi-random arrangement of their own. Two cells' levels are lined up by the mean electrostatic potential at their O atoms. There is no vibrational, surface or interface energy.", "known_errors": ["The checks against measurements give mean differences, for r²SCAN+rVV10 unless another method is named. Our marks were set beforehand. A value's is in brackets, and changes between compositions or stresses have to be within 50% of their size, with 80% going the right way.", "The lattice constant a, against AlScN and GaScN films: 0.8% off on 13 values (mark 1%); the changes are 31% off; 9 of 9 go the right way. This met our marks.", "The ratio c/a, against AlScN, AlBN, GaScN and ZnMgO films: 0.9% off on 20 values (mark 1.5%); the changes are 33% off; 12 of 12 go the right way. This met our marks.", "The HSE06 gap, against AlScN, AlBN, AlYN and ZnMgO films: 12% off on 13 values (mark 10%); the changes are 39% off; 7 of 8 go the right way. This missed our marks.", "The dopant's share past which rock salt is lower than wurtzite, against where it first appears in films: 33% off on 4 values (mark 25%). This missed our marks. It's 49% against 35 to 40% in AlScN, 37% against 58% in ZnMgO, and 19% against 30% in AlCrN.", "Other dopants weren't checked, nor the effects of vacancies or strain.", "VASP's r²SCAN+rVV10 differs by 1% on 7 energies (of 339 meV per formula unit on average).", "In undoped crystals, on 33 energies (of 350 meV per formula unit on average), the differences from the RPA are 3% for r²SCAN+rVV10, 5% for r²SCAN, 9% for PBEsol, 6% for LDA and 4% for HSE06.", "A doped cell's stress-free phases are searched twice, the second time harder. So a lower form may remain.", "Another quasi-random arrangement of the dopants changed 36 energies between phases by 5% on average, and 27 meV per formula unit at most."], "energy_over_the_wurtzite_phase_meV_per_formula_unit": {"layered hexagonal (held flat)": {"r²SCAN+rVV10": 6.0, "r²SCAN": 17.4, "PBEsol": 18.8, "LDA": 9.0, "HSE06": 31.2, "r²SCAN+rVV10 in VASP": 4.3, "methods_agree_on_the_sign": "yes"}, "rock salt": {"r²SCAN+rVV10": -54.2, "r²SCAN": -7.3, "PBEsol": -3.9, "LDA": -33.3, "HSE06": 40.5, "r²SCAN+rVV10 in VASP": -58.8, "methods_agree_on_the_sign": "no"}, "zinc blende": {"r²SCAN+rVV10": 36.3, "r²SCAN": 36.6, "PBEsol": 32.2, "LDA": 31.7, "HSE06": 40.7, "r²SCAN+rVV10 in VASP": 36.1, "methods_agree_on_the_sign": "yes"}}, "lowest_of_these": {"r²SCAN+rVV10": "rock salt", "r²SCAN": "rock salt", "PBEsol": "rock salt", "LDA": "rock salt", "HSE06": "wurtzite", "r²SCAN+rVV10 in VASP": "rock salt"}, "changes": {"from": "ZnO with Mg on 50% of the cation sites, stress-free", "the wurtzite phase's own energy, in meV per formula unit": {"r²SCAN+rVV10": 0.0, "r²SCAN": 0.0, "PBEsol": 0.0, "LDA": -0.1, "HSE06": 0.1, "methods_agree_on_the_sign": "too close to tell"}, "the layered hexagonal (held flat) phase's energy over the wurtzite phase's, in meV per formula unit": {"r²SCAN+rVV10": -0.1, "r²SCAN": -0.1, "PBEsol": -0.1, "LDA": -0.2, "HSE06": -0.1, "methods_agree_on_the_sign": "too close to tell"}, "the rock salt phase's energy over the wurtzite phase's, in meV per formula unit": {"r²SCAN+rVV10": 0.0, "r²SCAN": 0.0, "PBEsol": 0.1, "LDA": 0.1, "HSE06": -0.1, "methods_agree_on_the_sign": "too close to tell"}, "the zinc blende phase's energy over the wurtzite phase's, in meV per formula unit": {"r²SCAN+rVV10": 0.2, "r²SCAN": 0.2, "PBEsol": 0.2, "LDA": 0.3, "HSE06": 0.2, "methods_agree_on_the_sign": "too close to tell"}, "the wurtzite phase's gap, in eV": {"r²SCAN+rVV10": -0.02, "r²SCAN": -0.02, "PBEsol": -0.02, "LDA": -0.02, "HSE06": 0.0, "methods_agree_on_the_sign": "too close to tell"}, "the wurtzite phase's last filled and first empty levels, in eV": {"HSE06": [0.01, 0.0]}}, "phases": {"wurtzite": {"search": "PET-MAD relaxed 51 starts, of which 51 kept this phase, and r²SCAN+rVV10 refined 2.", "r²SCAN+rVV10": {"a_A": 3.247, "c_A": 5.131, "c_over_a": 1.58, "mean_u": 0.3855, "least_and_most_buckling_of_a_column_A": [0.58, 0.59], "volume_per_cation_site_A3": 23.43, "by_element": {"Zn": {"coordination": 4.0, "bond_A": 1.973, "bader_charge_e": 1.27}, "Mg": {"coordination": 4.0, "bond_A": 1.963, "bader_charge_e": 1.73}, "O": {"coordination": 4.0, "bond_A": 1.968, "bader_charge_e": -1.5}}}, "r²SCAN": {"a_A": 3.254, "c_A": 5.149}, "PBEsol": {"a_A": 3.255, "c_A": 5.153}, "LDA": {"a_A": 3.216, "c_A": 5.09}, "gap_eV": {"r²SCAN+rVV10": 2.42, "r²SCAN": 2.46, "PBEsol": 1.84, "LDA": 1.96, "HSE06": 3.71}}, "layered hexagonal (held flat)": {"r²SCAN+rVV10": {"a_A": 3.453, "c_A": 4.285, "c_over_a": 1.241, "mean_u": 0.5, "least_and_most_buckling_of_a_column_A": [0.0, 0.0], "volume_per_cation_site_A3": 22.12, "by_element": {"Zn": {"coordination": 4.7, "bond_A": 2.041, "bader_charge_e": 1.3}, "Mg": {"coordination": 4.8, "bond_A": 2.031, "bader_charge_e": 1.74}, "O": {"coordination": 4.8, "bond_A": 2.036, "bader_charge_e": -1.52}}}, "r²SCAN": {"a_A": 3.461, "c_A": 4.297}, "PBEsol": {"a_A": 3.461, "c_A": 4.308}, "LDA": {"a_A": 3.421, "c_A": 4.248}, "gap_eV": {"r²SCAN+rVV10": 2.23, "r²SCAN": 2.27, "PBEsol": 1.66, "LDA": 1.78, "HSE06": 3.48}, "last_filled_and_first_empty_levels'_shifts_from_the_wurtzite_phase_eV": {"HSE06": [0.39, 0.17]}}, "rock salt": {"search": "PET-MAD relaxed 51 starts, of which 51 kept this phase, and r²SCAN+rVV10 refined 2.", "r²SCAN+rVV10": {"a_A": 4.226, "volume_per_cation_site_A3": 18.86, "by_element": {"Mg": {"coordination": 6.0, "bond_A": 2.101, "bader_charge_e": 1.75}, "Zn": {"coordination": 6.0, "bond_A": 2.124, "bader_charge_e": 1.32}, "O": {"coordination": 6.0, "bond_A": 2.112, "bader_charge_e": -1.53}}}, "r²SCAN": {"a_A": 4.237}, "PBEsol": {"a_A": 4.24}, "LDA": {"a_A": 4.188}, "gap_eV": {"r²SCAN+rVV10": 2.96, "r²SCAN": 2.96, "PBEsol": 2.19, "LDA": 2.44, "HSE06": 4.15}, "last_filled_and_first_empty_levels'_shifts_from_the_wurtzite_phase_eV": {"HSE06": [0.37, 0.81]}}, "zinc blende": {"search": "PET-MAD relaxed 51 starts, of which 51 kept this phase, and r²SCAN+rVV10 refined 2.", "r²SCAN+rVV10": {"a_A": 4.544, "volume_per_cation_site_A3": 23.45, "by_element": {"Mg": {"coordination": 4.0, "bond_A": 1.962, "bader_charge_e": 1.73}, "Zn": {"coordination": 4.0, "bond_A": 1.973, "bader_charge_e": 1.26}, "O": {"coordination": 4.0, "bond_A": 1.967, "bader_charge_e": -1.49}}}, "r²SCAN": {"a_A": 4.555}, "PBEsol": {"a_A": 4.557}, "LDA": {"a_A": 4.501}, "gap_eV": {"r²SCAN+rVV10": 2.36, "r²SCAN": 2.39, "PBEsol": 1.78, "LDA": 1.9, "HSE06": 3.61}, "last_filled_and_first_empty_levels'_shifts_from_the_wurtzite_phase_eV": {"HSE06": [-0.02, -0.12]}}}, "r²SCAN+rVV10_structure_of_the_wurtzite_phase": {"cell_A": [[9.742, 0.0, 0.0], [0.0, 11.249, 0.0], [0.0, 0.0, 10.263]], "fractional_positions": {"Zn": "0.0014 0.0008 0.9987; 0.9991 0.1685 0.2498; 0.1668 0.4184 0.2525; 0.9991 0.9998 0.4980; 0.0013 0.1665 0.7493; 0.1668 0.7505 0.0011; 0.9992 0.6665 0.2497; 0.1682 0.9194 0.2499; 0.0006 0.6681 0.7494; 0.1654 0.9155 0.7492; 0.4985 0.2491 0.5019; 0.3324 0.1659 0.7529; 0.4988 0.7495 0.0002; 0.3341 0.6652 0.2514; 0.3336 0.4997 0.5026; 0.5023 0.7510 0.4989; 0.5028 0.9160 0.7516; 0.6664 0.0009 0.0032; 0.8323 0.2513 0.5014; 0.8338 0.4182 0.7533; 0.8342 0.7502 0.9996; 0.8328 0.7505 0.4983; 0.6674 0.6672 0.7511; 0.8325 0.9167 0.7508", "Mg": "0.1661 0.2512 0.9998; 0.1679 0.2491 0.4996; 0.1660 0.4168 0.7498; 0.0013 0.5005 0.9994; 0.9981 0.5002 0.5000; 0.1644 0.7514 0.4967; 0.3323 0.9994 0.9986; 0.4998 0.2498 0.9996; 0.3337 0.1671 0.2494; 0.4991 0.4157 0.2510; 0.3346 0.9999 0.5012; 0.4992 0.4167 0.7508; 0.3322 0.5008 0.9991; 0.4988 0.9148 0.2484; 0.3328 0.6687 0.7481; 0.8338 0.2478 0.9982; 0.6666 0.1669 0.2504; 0.8336 0.4153 0.2492; 0.6676 0.9980 0.4989; 0.6664 0.1645 0.7500; 0.6660 0.4990 0.0002; 0.6670 0.6648 0.2481; 0.8359 0.9162 0.2471; 0.6670 0.4998 0.5019", "O": "0.0009 0.0011 0.1918; 0.1674 0.2511 0.1927; 0.9998 0.1678 0.4432; 0.1655 0.4165 0.4461; 0.9993 0.9998 0.6916; 0.1675 0.2506 0.6917; 0.0011 0.1673 0.9422; 0.1664 0.4170 0.9414; 0.9995 0.4996 0.1919; 0.1672 0.7506 0.1946; 0.9996 0.6660 0.4426; 0.1680 0.9179 0.4429; 0.0001 0.5003 0.6922; 0.1668 0.7501 0.6885; 0.0006 0.6667 0.9423; 0.1669 0.9163 0.9417; 0.3351 0.0009 0.1907; 0.5003 0.2498 0.1919; 0.3328 0.1654 0.4413; 0.5005 0.4167 0.4438; 0.3342 0.9993 0.6935; 0.5003 0.2497 0.6958; 0.3324 0.1666 0.9463; 0.4992 0.4167 0.9432; 0.3339 0.4995 0.1913; 0.5006 0.7487 0.1931; 0.3327 0.6671 0.4450; 0.4999 0.9175 0.4405; 0.3330 0.5009 0.6964; 0.5006 0.7500 0.6924; 0.3325 0.6669 0.9401; 0.5000 0.9169 0.9447; 0.6669 0.9993 0.1966; 0.8319 0.2497 0.1903; 0.6663 0.1655 0.4433; 0.8326 0.4175 0.4412; 0.6672 0.9998 0.6903; 0.8324 0.2503 0.6953; 0.6661 0.1668 0.9420; 0.8338 0.4162 0.9468; 0.6662 0.4983 0.1929; 0.8326 0.7498 0.1924; 0.6670 0.6651 0.4403; 0.8334 0.9165 0.4389; 0.6659 0.4996 0.6938; 0.8332 0.7504 0.6918; 0.6668 0.6659 0.9444; 0.8331 0.9175 0.9439"}}, "run_times": ["one phase's search with PET-MAD, and its r²SCAN+rVV10 relaxations in our DFT code, 6 runs (96 atoms): 63 to 260 s each on 8 vCPUs (AMD EPYC, Intel Xeon).", "one route's r²SCAN+rVV10 relaxations and elastic bands in our DFT code, with starts and steps from PET-MAD (96 atoms): 960 s on 8 vCPUs (Intel Xeon).", "r²SCAN+rVV10 single points in our DFT code, with a search for lower electronic states and Bader charges (96 atoms): 696 s on 8 vCPUs (AMD EPYC).", "the phases, bands and saddle relaxed again in r²SCAN, in our DFT code, with steps from PET-MAD (96 atoms): 420 s on 8 vCPUs (Intel Xeon).", "r²SCAN single points in our DFT code, with a search for lower electronic states (96 atoms): 115 s on 8 vCPUs (AMD EPYC).", "the phases, bands and saddle relaxed again in PBEsol, in our DFT code, with steps from PET-MAD (96 atoms): 798 s on 8 vCPUs (Intel Xeon).", "PBEsol single points in our DFT code, with a search for lower electronic states (96 atoms): 279 s on 8 vCPUs (Intel Xeon).", "the phases, bands and saddle relaxed again in LDA, in our DFT code, with steps from PET-MAD (96 atoms): 892 s on 8 vCPUs (Intel Xeon).", "LDA single points in our DFT code, with a search for lower electronic states (96 atoms): 108 s on 8 vCPUs (AMD EPYC).", "HSE06 single points in our DFT code, with a search for lower electronic states (96 atoms): 1,022 s on 16 vCPUs (AMD EPYC)."]}